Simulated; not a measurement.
{"material": "amorphous B₅₈Si₄₂ at 2.279 g/cm³", "nominal_atomic_percent": {"B": 58.0, "Si": 42.0}, "how_its_cells_were_made": "Learned potentials (NEPs) cooled 6 melts of about 100 atoms (starting temperature 2200 to 2500 K) at 4.8 to 5.4 K/ps, at the stated density. Of several coolings of each, the amorphous one of lowest energy was annealed by the learned potential PET-MAD. The amorphous ones were 6 from NEP89. VASP, in r²SCAN+rVV10 without spin, then relaxed each glass's atoms at 0 K. Springs hindered gas molecules from forming while it was hot. The density is an input. So fast a quench leaves far more dangling bonds than a real film has, and the composition may really crystallise or unmix.", "cell": "Number 1 of 6. One cell's values scatter about the glass's.", "atoms_in_the_cell": {"B": 58, "Si": 42}, "structure": {"method": "A learned potential's quench, last relaxed in r²SCAN+rVV10 by our DFT code.", "cubic_cell_side_angstrom": 10.959, "positions_angstrom": {"B": [[8.98, 7.09, 0.87], [5.83, 9.41, 1.98], [8.09, 3.34, 5.88], [3.79, 0.22, 5.96], [1.3, 2.57, 5.58], [10.79, 5.63, 9.11], [5.34, 7.97, 6.47], [10.77, 4.79, 4.37], [10.52, 3.36, 3.22], [6.62, 8.71, 3.5], [9.58, 1.95, 3.48], [7.83, 6.37, 1.98], [6.18, 6.45, 6.99], [9.02, 4.78, 5.34], [6.94, 10.3, 0.95], [8.78, 3.52, 3.9], [3.52, 8.6, 6.97], [2.81, 6.13, 0.9], [8.61, 10.14, 1.68], [6.28, 8.01, 7.94], [7.65, 7.37, 3.48], [1.46, 7.84, 3.43], [2.49, 0.02, 10.02], [8.79, 9.6, 8.95], [6.25, 8.59, 0.43], [0.53, 2.61, 10.35], [9.76, 0.93, 5.0], [0.3, 3.37, 6.92], [5.75, 8.97, 5.0], [1.11, 4.32, 5.6], [8.59, 9.03, 3.17], [1.78, 2.86, 0.6], [3.06, 10.35, 7.3], [5.71, 5.13, 8.13], [2.28, 4.43, 1.06], [7.8, 7.01, 7.54], [1.74, 7.13, 1.97], [2.93, 9.67, 5.74], [6.53, 9.25, 6.66], [1.0, 3.46, 4.09], [4.33, 10.01, 4.75], [7.21, 10.23, 2.71], [8.29, 1.96, 4.65], [0.72, 0.28, 1.39], [7.17, 7.01, 0.43], [6.19, 7.46, 2.0], [0.16, 1.39, 6.13], [1.56, 1.17, 10.9], [2.03, 1.43, 1.57], [1.09, 5.68, 1.33], [7.83, 8.82, 7.73], [0.26, 1.81, 4.3], [3.22, 1.33, 2.88], [9.2, 7.3, 2.58], [9.58, 8.69, 1.56], [9.35, 4.0, 6.95], [4.1, 8.36, 5.31], [10.57, 4.97, 6.14]], "Si": [[4.62, 3.72, 5.33], [5.39, 4.2, 3.11], [4.37, 10.59, 2.88], [3.15, 1.88, 5.11], [3.26, 6.98, 4.15], [1.14, 9.46, 4.53], [10.72, 9.17, 8.45], [9.73, 9.8, 4.74], [8.78, 5.41, 8.48], [1.6, 9.06, 10.04], [6.78, 0.88, 3.9], [9.72, 0.85, 1.67], [1.04, 10.63, 7.01], [3.5, 5.01, 8.35], [9.49, 2.03, 10.56], [0.97, 3.92, 8.8], [3.17, 7.16, 10.03], [6.88, 5.31, 9.94], [1.33, 0.44, 3.3], [7.62, 3.35, 0.3], [0.6, 9.19, 1.27], [5.81, 0.02, 5.86], [7.66, 4.38, 2.43], [10.44, 5.99, 10.96], [9.23, 1.86, 6.87], [4.47, 6.22, 2.26], [2.86, 5.28, 5.82], [5.21, 1.98, 2.31], [8.42, 0.67, 8.83], [0.02, 3.87, 1.18], [10.95, 6.45, 3.2], [5.17, 8.49, 9.65], [6.05, 1.27, 8.71], [6.29, 1.29, 0.26], [9.14, 8.12, 6.33], [4.21, 10.61, 8.99], [6.2, 3.4, 7.08], [0.05, 6.71, 7.4], [8.27, 8.97, 10.83], [2.48, 3.26, 2.7], [7.73, 6.39, 5.35], [2.41, 7.06, 7.6]]}}, "density": {"method": "It's an input.", "g_per_cm3": 2.28}, "pressure": {"method": "The static pressure at that density, in r²SCAN+rVV10 by our DFT code.", "known_error": "It was within 1.5 GPa of VASP's in 19 films. It depends on the quench, and isn't a prediction of a deposited film's stress.", "gpa": -6.7}, "thermal_conductivity": {"method": "Calculated by the harmonic theory of Allen and Feldman, in r²SCAN+rVV10 without spin, by our plane-wave PAW DFT code. That relaxed the cell's atoms again at its volume, to 0.003 eV/Å, and found its force constants by perturbation theory, at 500 eV and the k-point (¼, ¼, ¼). They were interpolated to 4×4×4 wavevectors. The long-ranged forces of the Born charges are left out in this cell, where the filled and empty levels at that k-point, which may be a defect's, lie within 0.5 eV, and the levels there are smeared by 0.05 eV. A mode's diffusivity sums its couplings to the others by the heat flux, and we gave that sum's delta function a Gaussian's standard deviation of 1.4 meV, which is four spacings of the lower half of the modes. The modes have Bose–Einstein statistics, and the structure is frozen at every temperature. Anharmonicity, the long free paths of sound waves, any electrons' heat and a film's interfaces are left out.", "known_error": "It failed its check, and can read far too low. For 17 films of silicon nitride, silicon and carbon at room temperature, it gave a median 0.7 of the measured value, and 0.4 to 1.0 for eight in ten. It told them apart no better than one constant does. Hydrogenated silicon came out at a third of the measured value, and a bulk diamond-like carbon at under a tenth. Three carbon films read 0.8 to 1.5 at room temperature, and 0.4 to 0.9 at 100 K.", "cautions": ["Some of these results are doubtful; see the notes after them."], "at_300_k_w_per_m_k": 0.758, "along_x_y_and_z_at_300_k_w_per_m_k": [0.735, 0.808, 0.733], "by_temperature_w_per_m_k": {"100 K": 0.395, "150 K": 0.556, "200 K": 0.655, "250 K": 0.718, "300 K": 0.758, "400 K": 0.806, "500 K": 0.831, "600 K": 0.845}, "notes_on_the_results": {"cautions": ["In this cell, halving or doubling the Gaussian changes the value at 300 K by 11%.", "In this cell, halving or doubling the Gaussian changes the value at 100 K by 21%."]}}, "run_times": ["r²SCAN+rVV10 relaxation, perturbation theory and Allen–Feldman sums in our DFT code (100 atoms): 424 s on 16 vCPUs (AMD EPYC)."]}